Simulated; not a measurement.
{"formula": "FeGaIrO6", "space_group": "P-31c", "property": "Bader charges", "method": {"name": "r²SCAN+U (U = 2.5 eV on Fe), with Bader's analysis of the density", "program": "our DFT code", "known_error": "In our tests on over 100 crystals, our DFT code's and VASP's mean charges of an element differed by 0.01 e in the median, and by about 0.3 e at most, in perchlorates, where our DFT code's match a calculation with all the electrons."}, "notes": ["A Bader charge is not an oxidation state: in a salt it's usually smaller, and in an alloy it also counts how the atoms share the space.", "Our own script averages the atoms' charges, and gives any maximum of the density on a bond between two like atoms of a non-metal or metalloid to those atoms.", "The values leave out spin–orbit coupling.", "The remaining notes are on the crystal's structure and ground state.", "A non-collinear magnetic order, of which none was calculated, may be lower.", "The ground state's band edges weren't searched for again with spin–orbit coupling, so its gap with that may be too wide. The ground state's two gaps alone don't show whether spin–orbit coupling has inverted the bands.", "With spin–orbit coupling a gap in r²SCAN+U is usually too narrow, unless the bands are inverted, so it needn't be nearer the real one than the gap without.", "The magnetic orders were compared without spin–orbit coupling, which is strong on Ir, and can change which is lowest.", "r²SCAN+U can choose the wrong magnetic order, or give one to a crystal that really has none."], "caution": "The crystal's structure or ground state is in some doubt; see the notes after the results.", "values": {"mean_charges_e": {"Fe": 1.99, "Ga": 2.02, "Ir": 2.26, "O": -1.05}, "mean_basin_volumes_Å3": {"Fe": 7.9, "Ga": 6.8, "Ir": 10.5, "O": 11.4}}, "structure": {"cell": {"a": 4.989, "c": 8.651}, "sites": [["Fe", "2b", 0, 0, 0], ["Ga", "2c", "1/3", "2/3", 0.25], ["Ir", "2d", "2/3", "1/3", 0.25], ["O", "12i", 0.0059, 0.3459, 0.6292]], "relaxed_in": "r²SCAN+U (U = 2.5 eV on Fe)", "starting_structure": "a calculated one from the Alexandria database"}, "ground_state": {"method": "r²SCAN+U", "program": "our DFT code", "energy_above_hull_meV_per_atom": 88, "magnetic_order": "antiferromagnetic"}, "notes_on_the_results": {"notes": ["The remaining notes are on the crystal's structure and ground state.", "In its magnetic order, a distortion strains the crystal by up to 0.3% and shifts atoms by up to 0.02 Å, which is averaged out in the structure that is given.", "The crystal has moments on Ir, which has no U, and in our tests on such compounds so narrow a gap in r²SCAN+U was typically a seventh of HSE06's."]}, "run_times": {"this_property": ["Our DFT code, r²SCAN+U single point with Bader charges (36 atoms, 108 k-points, spin-polarised): 50 s on 16 vCPUs (AMD EPYC)."]}}